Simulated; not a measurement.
{"property": "capture of carriers at a defect's level", "host": "monoclinic HfO₂", "formula": "HfO2", "space_group": "P2_1/c", "defect": "Sc on a site of Hf next to Sc on a site of Hf", "symbol": "Sc_Hf–Sc_Hf", "level": "(0/-1)", "method": "Every value is calculated by DFT, and not measured, in our plane-wave PAW DFT code. Each is under its method's name: the screened hybrid HSE06; DD-r²SCAN, which is r²SCAN with a share of 1/ε∞ = 0.22 of unscreened exact exchange; the middle-range hybrid HISS; or plain r²SCAN, whose gap is too narrow. The cell has 144 sites, on r²SCAN's lattice, with one mean-value k-point and smooth cutoffs centred on 510 eV (HSE06 and HISS) and 540 eV (DD-r²SCAN and r²SCAN). Each charge's start came from a search of many sites, shapes and spins in r²SCAN and HSE06, on an earlier build. HSE06 relaxed those starts. To find two states that a downhill path joins, one charge's structure is then given the other charge and relaxed. Each method relaxed both states at those spins, and followed each along the line through the minima, with closed shells kept unpolarised. Lower electronic states were searched for at both minima's structures, and not at the other points. The points take a looser SCF tolerance than the default, which moved a test's energy by under 0.2 meV. Where the carrier leaves its orbital on the defect, the difference of the two curves is extended as a straight line. Levels have Kumagai and Oba's correction (Phys. Rev. B 89, 195205), and count from that method's own band edges. The ions beyond the cell are added, as a second vibration that a point charge displaces, to the relaxation energies, Huang–Rhys factors, light, barriers and cross-sections. Cross-sections follow Alkauskas, Yan and Van de Walle (Phys. Rev. B 90, 075202), on each method's anharmonic curves. All take HSE06's electron–phonon coupling with the bands within 26 meV of the edge, uncorrected for the cell's charge, and a point charge's Sommerfeld factor at HSE06's harmonic mean mass. That analysis is by our own code. There is no spin–orbit coupling, dispersion term, vibrational entropy or narrowing of the gap by vibrations.", "lab_check": {"result": "This kind missed most of the marks that were set before it was compared with measurements. Only its levels passed. The figures are HSE06's, mostly for Si, Ge and GaN, and no gate oxide or silicon nitride was checked.", "levels": "Passed in HSE06 and DD-r²SCAN, and missed in the other two. 55 of 57 were found, and missed by 0.13 eV on average (10% of the gap), and by up to 0.67. DD-r²SCAN's missed by 0.13, HISS's by 0.18 and r²SCAN's by 0.28. Differences within a host missed by 0.14 eV, which is 90% of their mean size, though those over 0.2 eV had the right sign in 93% of pairs. The only three in oxides (Ga₂O₃ and ZnO) were all about 0.4 eV too shallow (34 to 71% of their depth). HSE06's gaps of GaN and AlN are 8% too narrow, and the other hybrids' 5 to 16% too wide. Oxides' gaps may be further off.", "relaxation_energies": "Missed. 20 were too large by 0.17 eV on average (53% of the measured mean), as an offset and not a factor, and the other hybrids' were larger still. In GaN about 0.07 eV of that comes from how the measured ones are defined. Changes within a host were good to 28%, and those over 0.1 eV had the right sign in 96% of pairs. Ten phonon energies were 37% too low, largely as they leave out the ions beyond the cell.", "light": "Missed. All 16 energies were too low, by 0.45 eV on average (17%; DD-r²SCAN's missed by 12% and HISS's by 11%) and by up to 1.3 in ZnO, though changes over 0.2 eV within a host all had the right sign. Ten widths in GaN were within 11% on average, but their order was unreliable.", "cross_sections": "Missed badly. 30 of 44 got a value. The 16 that release under three times their relaxation energy were off by a median factor of 10, and by up to 10⁵. The other 14 were off by a median factor of about 6,000, and by up to 10¹⁰ or more, nearly all too low, as were all 7 at attractive centres.", "barriers": "Missed. The cross-sections' own had a value for only 11, which missed by 0.02 eV on average, or as much as their size. Of the 16 classical barriers on the curves, 8 were under 0.1 eV, and the rest were 0.12 to 2.3 eV. So a high barrier or a small cross-section here doesn't show that the real capture is slow."}, "known_error": "A random sample, of 69 levels of 25 defects, was repeated in HSE06 in a cell about twice as large, at one k-point. In gaps over 2 eV the levels moved by 0.3% of the gap on average, the relaxation energies by 1.5% of their mean and the barriers by 5% of theirs. In narrower gaps those were 1.3%, 7% and 27%, the last mostly in a few cases. Cross-sections typically moved under twofold, but at worst by over 10⁵ (in Ge). By the later, fuller set of those repeats, about one in nine distances between the minima, and one in seven Huang–Rhys factors, moved by 10% or more. Searching 26 crossings in all coordinates changed their barriers by about 20% of their mean, and lowered 5 by over 0.1 eV. In a small cell, VASP's HSE06 repeated 172 sums of the two relaxation energies to 0.3% of their mean in the wider gaps, and to 0.5% in the narrower. In one more it ended in another electronic state, and was 55% higher. A barrier that rests on an extended curve is rough. Searching 61 defects again, with three times the random moves, found a lower state at 7 of their 183 stable charges (4%).", "definitions": "Q is the mass-weighted distance along the straight line from the higher charge's minimum (x = 0) to the lower's (x = 1). A charge's relaxation energy is its energy at the other's structure above its own minimum. Its phonon energy is from the cell's curvature along Q about that minimum, and its Huang–Rhys factor counts the phonons in its relaxation. A barrier on the curves is the least classical energy at which the two states meet, with the carrier at its band's edge. Tunnelling or a crossing off the line can make a real activation energy far lower, and a repulsive centre's field adds to it. Marcus's is (released − λ)²/4λ, for the mean relaxation energy λ, where the two are within twofold. A capture is inverted if it releases more than the final charge's relaxation energy. Light's energies are vertical ones, between the level and that band's edge. They're given where they lie in the gap and both charges keep the carrier on the defect, and don't show that it glows. A width is at half height, for a Gaussian. It takes one vibration along the line for all those in the cell, and so is narrower than they would give wherever soft and stiff ones both take part. A cross-section is for direct capture by many phonons alone, into one final structure, and is the coefficient over √(3kT/m), with the density-of-states mass. It leaves out capture through excited or hydrogen-like states, other vibrations, Auger capture and light, so a real one can be far larger. The carrier is taken to be in its band, though many oxides trap holes by themselves. A host's atom between the sites, with an empty site beside it, has sometimes just swung aside by about 1 Å, with its bonds whole. A small v is a vacancy.", "notes_with_values_in_HSE06_unless_they_name_another_method": ["In this host HSE06 traps a hole with no defect, about 0.11 eV from its band's edge. So a defect binds one only by as much as its level is deeper than that.", "Some of these results are doubtful; see the notes after them."], "band_gap_eV": {"HSE06": 5.72, "DD-r²SCAN": 6.58, "HISS": 6.58, "r²SCAN": 4.59}, "level_above_valence_band_eV": {"HSE06": 1.65, "DD-r²SCAN": 1.81, "HISS": 2.11, "r²SCAN": 0.58}, "distance_between_the_minima_u½Å": {"HSE06": 5.81, "DD-r²SCAN": 5.82, "HISS": 5.79, "r²SCAN": 5.92}, "longest_move_of_an_atom_Å": {"HSE06": 0.95, "DD-r²SCAN": 0.95, "HISS": 0.94, "r²SCAN": 0.95}, "part_of_each_relaxation_energy_from_ions_beyond_the_cell_eV": 0.28, "states": [{"charge": 0, "net_spin_μB": 0, "structure_in_HSE06": "One Sc lies on a 7-fold site of Hf, with 6 O at 2.05 to 2.25 Å. One Sc lies on a 7-fold site of Hf, with 7 O at 2.06 to 2.25 Å. Those two atoms are 3.64 Å apart. Of the host's other atoms, these have drawn together: O–O from 2.79 to 1.45 Å.", "relaxation_is_a_rough_one_from_an_extended_curve_in": "HSE06, DD-r²SCAN and r²SCAN", "relaxation_energy_eV": {"HSE06": 2.61, "DD-r²SCAN": 2.77, "HISS": 3.5, "r²SCAN": 3.96}, "phonon_energy_meV": {"HSE06": 83, "DD-r²SCAN": 82, "HISS": 90, "r²SCAN": 73}, "Huang_Rhys_factor": {"HSE06": 32.0, "DD-r²SCAN": 34.0, "HISS": 39.0, "r²SCAN": 54.0}}, {"charge": -1, "net_spin_μB": 1, "structure_in_HSE06": "One Sc lies on a 7-fold site of Hf, with 7 O at 2.05 to 2.27 Å. One Sc lies on a 7-fold site of Hf, with 7 O at 2.06 to 2.28 Å. Those two atoms are 3.56 Å apart.", "relaxation_energy_eV": {"HSE06": 4.06, "DD-r²SCAN": 4.36, "HISS": 4.55, "r²SCAN": 3.91}, "phonon_energy_meV": {"HSE06": 32, "DD-r²SCAN": 33, "HISS": 34, "r²SCAN": 31}, "Huang_Rhys_factor": {"HSE06": 120.0, "DD-r²SCAN": 130.0, "HISS": 130.0, "r²SCAN": 120.0}}], "electron_capture": {"reaction": "Sc_Hf–Sc_Hf(0) + e⁻ → Sc_Hf–Sc_Hf(-1)", "centre": "neutral", "energy_released_eV": {"HSE06": 4.07, "DD-r²SCAN": 4.77, "HISS": 4.47, "r²SCAN": 4.0}, "barrier_rests_on_an_extended_curve_in": "HSE06, DD-r²SCAN, HISS and r²SCAN", "barrier_on_the_curves_eV": {"HSE06": 0.0, "DD-r²SCAN": 0.01, "HISS": 0.01, "r²SCAN": 0.0}, "Marcus's_barrier_eV": {"HSE06": 0.04, "DD-r²SCAN": 0.1, "HISS": 0.01, "r²SCAN": 0.0}, "emitted_light_eV": {"DD-r²SCAN": 0.41, "r²SCAN": 0.09}, "no_cross_section": "No usable electron–phonon coupling was obtained."}, "hole_capture": {"reaction": "Sc_Hf–Sc_Hf(-1) + h⁺ → Sc_Hf–Sc_Hf(0)", "centre": "attractive", "energy_released_eV": {"HSE06": 1.65, "DD-r²SCAN": 1.81, "HISS": 2.11, "r²SCAN": 0.58}, "barrier_rests_on_an_extended_curve_in": "r²SCAN", "Marcus's_barrier_eV": {"HSE06": 0.21, "DD-r²SCAN": 0.22, "HISS": 0.23, "r²SCAN": 0.71}, "absorbed_light_that_frees_the_carrier_eV": {"HSE06": 5.71, "DD-r²SCAN": 6.17, "r²SCAN": 4.49}, "doubts_on_the_cross_section": "The coupling was taken at a minimum beyond the stretch over which the curves follow one orbital, so it may be another orbital's. An attractive centre often captures much faster through its hydrogen-like states.", "direct_multiphonon_cross_section_at_300_K_cm²": {"HSE06": 6.1e-20, "DD-r²SCAN": 5.2e-20, "HISS": 1.3e-21, "r²SCAN": 6.6e-23}, "its_range_among_the_hybrids_in_decades": 1.7, "in_HSE06": {"coupling_eV_per_u½Å": 0.039, "coupling_taken_at": "Sc_Hf–Sc_Hf(0)", "Sommerfeld_factor_at_300_K": 15.0, "coefficient_at_300_K_cm³_per_s": 4e-13, "cross_section_cm²": {"150 K": "under 1e-24", "450 K": 6.7e-18}, "its_activation_energy_near_300_K_eV": 0.36}}, "agreement_between_methods": {"the_level_lies": {"in the gap's lower half": "HSE06, DD-r²SCAN, HISS and r²SCAN"}, "the_lower_barrier_on_the_curves_is": {"the electron's": "HSE06, DD-r²SCAN, HISS and r²SCAN"}, "the_electron's_capture_is": {"inverted": "HSE06, DD-r²SCAN and r²SCAN", "not inverted": "HISS"}, "the_hole's_capture_is": {"not inverted": "HSE06, DD-r²SCAN, HISS and r²SCAN"}, "range_of_λ_among_the_hybrids_as_percent_of_its_mean": 19}, "atoms_in_HSE06": {"orbital_that_takes_the_carrier": "By Löwdin's projections at x = 0.5 and one k-point, which can make like atoms differ, it has 43% on O6 (mostly p) and 31% on O11 (mostly p), and 4% on the half of the atoms that is furthest from the defect.", "bonds_and_near_distances_that_change_most_Å_from_0_to_-1": ["O11–O6 1.446 → 2.737", "O6–Sc1 3.116 → 2.224", "Hf3–O6 2.958 → 3.787", "Hf3–O11 2.210 → 2.014", "Hf1–O11 2.205 → 2.030", "Hf3–O15 2.143 → 2.262"], "columns": "atom | place at x = 0, in Å from the defect's middle | move to x = 1, in Å | moments at x = 0 and 1, in μB | Bader charges likewise", "nearest_atoms": ["Sc1 | 0.23 1.19 -1.35 | 0.06 -0.02 0.09 | 0.00 0.00 | 2.17 2.18", "Sc2 | -0.23 -1.19 1.35 | 0.04 0.07 0.07 | 0.00 0.01 | 2.16 2.18", "O1 | -0.39 2.63 -2.69 | 0.02 0.00 0.02 | 0.00 0.00 | -1.40 -1.41", "O2 | -0.82 -2.56 -0.06 | 0.02 0.02 0.02 | 0.00 0.00 | -1.40 -1.41", "O3 | 1.99 2.13 -0.80 | 0.07 0.11 -0.11 | 0.00 0.01 | -1.37 -1.36", "O4 | 1.45 -0.39 -1.90 | 0.02 0.00 -0.01 | 0.00 0.05 | -1.37 -1.34", "O5 | 1.60 -2.13 1.68 | 0.01 0.03 -0.04 | 0.00 0.03 | -1.36 -1.35", "O6 | 0.97 0.50 1.59 | 0.15 -0.08 -0.93 | 0.00 0.79 | -0.72 -0.84", "O7 | -1.24 -2.59 2.60 | -0.01 -0.02 0.00 | 0.00 0.00 | -1.41 -1.41", "O8 | -1.15 0.02 -0.23 | -0.13 0.00 0.00 | 0.00 0.00 | -1.42 -1.41", "O9 | -0.87 0.08 -2.90 | 0.01 -0.01 0.02 | 0.00 0.00 | -1.40 -1.41", "O10 | -1.68 0.08 2.43 | -0.06 0.01 -0.03 | 0.00 0.00 | -1.41 -1.41", "O11 | 0.88 -0.04 2.93 | -0.25 -0.30 0.31 | 0.00 0.02 | -0.77 -1.35", "O12 | -0.78 2.70 -0.03 | -0.01 -0.01 0.01 | 0.00 0.01 | -1.40 -1.40", "Hf1 | 2.42 -1.50 3.51 | -0.12 0.06 0.01 | 0.00 0.00 | 2.76 2.77", "Hf2 | 2.83 1.60 1.02 | 0.04 0.02 -0.09 | 0.00 0.01 | 2.76 2.75", "Hf3 | -0.62 1.19 3.99 | 0.06 -0.09 -0.01 | 0.00 0.00 | 2.78 2.76", "O13 | 1.62 3.12 1.66 | -0.07 -0.14 0.02 | 0.00 0.04 | -1.35 -1.35", "O14 | 0.26 0.33 5.70 | -0.07 0.13 0.18 | 0.00 0.00 | -1.37 -1.36", "O15 | -1.64 2.66 5.18 | -0.02 0.02 0.01 | 0.00 0.00 | -1.41 -1.41"]}, "curves_in_HSE06": {"columns": "x | Q in u½Å | the cell's energy in eV above its own minimum, of Sc_Hf–Sc_Hf(0) | of Sc_Hf–Sc_Hf(-1). Brackets mark a point that the curve leaves out, as one charge's electrons are changing their state there or before it, and a dash one that wasn't obtained.", "points": ["-0.25 | -1.46 | 2.659 | –", "-0.20 | -1.16 | 1.447 | –", "-0.14 | -0.82 | 0.629 | –", "-0.10 | -0.56 | 0.263 | (4.489)", "0.00 | 0.00 | 0.000 | (3.775)", "0.12 | 0.73 | 0.273 | 2.484", "0.25 | 1.45 | 0.838 | 1.430", "0.38 | 2.18 | 1.446 | 0.800", "0.50 | 2.90 | 1.938 | 0.457", "0.62 | 3.63 | 2.216 | 0.283", "0.75 | 4.36 | 2.295 | 0.192", "0.88 | 5.08 | 2.290 | 0.068", "1.00 | 5.81 | (2.280) | 0.000", "1.19 | 6.89 | (2.437) | 0.171", "1.35 | 7.82 | (2.849) | 0.616", "1.51 | 8.79 | (3.625) | 1.427", "1.68 | 9.73 | (4.806) | 2.638"]}, "host_crystal": {"primitive_cell_Å": ["5.1136 0.0000 -0.0068", "0.0000 5.1816 0.0000", "-0.8647 0.0000 5.2237"], "supercell_matrix": [[-1, 2, -1], [1, 2, 1], [2, -1, -1]], "nearest_image_Å": 12.4, "means_over_directions_in_r²SCAN": {"optical_permittivity": 4.55, "static_permittivity": 17.6, "mean_longitudinal_optical_phonon_meV": 83}, "masses_of_one_band_and_valley_in_HSE06": {"electron": {"density_of_states": 1.6, "harmonic_mean": 1.3}, "hole": {"density_of_states": 3.1, "harmonic_mean": 2.7}}}, "notes_on_the_results": {"notes_with_values_in_HSE06_unless_they_name_another_method": ["At the other charge's structure Sc_Hf–Sc_Hf(0) has a lower electronic state than the one whose values are given: by 1.23 eV in HISS (net spin 0 μB).", "This Sc_Hf–Sc_Hf(-1) lies 0.09 eV above the lowest that was found at that charge, and so is metastable. The level between the two charges' lowest states is at 1.56 eV from the valence band's edge.", "Sc_Hf–Sc_Hf(-1) is never the lowest charge (a negative U), by at least 0.29 eV: 0 and -2 are equal at 1.27 eV from the valence band's edge.", "In HSE06, DD-r²SCAN, HISS and r²SCAN the carrier changes its orbital on the defect between the minima. The curves keep to one orbital, so barriers beyond that change are less sure.", "In HSE06, DD-r²SCAN, HISS and r²SCAN an atom moves by over 0.6 Å, so one straight vibration describes the change only roughly."]}, "run_times": ["HSE06 relaxation and search for lower electronic states in our DFT code, 4 runs (144 atoms): 38 to 266 s each on one H100.", "HSE06 in our DFT code: both charges' relaxations, the points of both curves, and the searches for lower electronic states (144 atoms): 332 s on one H100.", "HSE06 relaxation of the perfect supercell, and band edges in the primitive cell, in our DFT code (144 atoms): 19 s on one H200.", "HSE06 electron–phonon couplings with the band edges in our DFT code (144 atoms): 73 s on one H100.", "DD-r²SCAN in our DFT code: both charges' relaxations, the points of both curves, and the searches for lower electronic states (144 atoms): 442 s on one H100.", "DD-r²SCAN relaxation of the perfect supercell, and band edges in the primitive cell, in our DFT code (144 atoms): 17 s on one H200.", "HISS in our DFT code: both charges' relaxations, the points of both curves, and the searches for lower electronic states (144 atoms): 395 s on one H100.", "HISS relaxation of the perfect supercell, and band edges in the primitive cell, in our DFT code (144 atoms): 49 s on one H200.", "r²SCAN in our DFT code: both charges' relaxations, the points of both curves, and the searches for lower electronic states (144 atoms): 1,580 s on 32 vCPUs (AMD EPYC 9755).", "r²SCAN relaxation of the perfect supercell, and band edges in the primitive cell, in our DFT code (144 atoms): 20 s on 32 vCPUs (AMD EPYC)."]}